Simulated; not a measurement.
{"formula": "LiNbO3", "space_group": "R3c", "property": "a dopant's or impurity's charge states, levels and formation energy", "of": {"defect": "In on Nb's site"}, "series": ["Guests on Nb's site in LiNbO3 (R3c)", "In on Nb's site in different crystals"], "results": {"r²SCAN": {"method": {"name": "r²SCAN supercell at one k-point, searched from several starting structures in PBEsol, corrected for its size, and set against HSE06's band edges, with the energies of the states that are stable or nearly so from a larger supercell of 190 atoms", "program": "VASP 6.6.1 for the supercells and the alignment of the band edges, and our DFT code for the host's permittivities, gap in HSE06 and competing phases, with our own scripts for the search, the relaxations and the size correction", "known_error": "As it's run here, against 16 measured levels of s and p elements on a site (12 in Si or Ge), this method was 0.09 eV off on average, or 7% of the gap (34% at worst), where guessing mid-gap is 31% off. That passed our mark. It gave no value for 2 more. The tests of the method as it's run here weren't blind: the calculation, and our rules for which values count, were refined after results on those cases had been seen, though nothing was fitted to them. Formation energies were checked only for 8 interstitial 3d metals in Si, and were 0.43 eV (16%) from measured ones on average, and mostly too low.", "formation_energies": "They are VASP's, all raised by 0.53 eV, which is our DFT code's difference from it on single points at a charge of −2, each with its own elements. That is because VASP's PAW files here are lighter. At a charge of +3 the shifted energy still lies about 0.29 eV above our DFT code's. The codes' difference can change with the guest's valence and bonds, so at another charge most of that shift may not apply."}, "values": {"host_band_gap_in_HSE06_eV": 5.03, "stable_charges": [0, -2], "further_charges_may_be_stable": true, "transition_levels": [{"charges": "0/-2", "above_valence_band_eV": 1.39, "below_conduction_band_eV": 3.64}], "formation_energy_with_fermi_level_at_valence_band_top_eV": {"0": 3.66, "-2": 6.44}, "formation_energy_with_fermi_level_in_mid_gap_eV": 1.41, "growth_for_these_energies": {"favours_the_defect": "most", "chemical_potentials_from_elements_at_0_K_eV": {"In": -2.98, "Nb": -7.72}, "in_equilibrium_with": ["O₂ gas at 1000 K and 1 bar", "solid In₂O₃ from the Materials Project", "solid Li₃NbO₄ from the Materials Project"]}}, "bader_charges": {"method": "Bader's partition of r²SCAN's density in our DFT code, on VASP's structures and spins, in units of e. They are usually much smaller than formal charges.", "by_the_cell's_charge": {"+4": {"guest": 2.0, "atom_that_it_replaces": 2.87, "nearest_neighbours": [{"element": "O", "count": 5, "mean_charge": -0.98, "in_the_perfect_crystal": -1.26}]}, "+3": {"guest": 1.98, "atom_that_it_replaces": 2.87, "nearest_neighbours": [{"element": "O", "count": 5, "mean_charge": -1.08, "in_the_perfect_crystal": -1.26}]}, "+1": {"guest": 2.02, "atom_that_it_replaces": 2.87, "nearest_neighbours": [{"element": "O", "count": 6, "mean_charge": -1.11, "in_the_perfect_crystal": -1.26}]}, "0": {"guest": 2.02, "atom_that_it_replaces": 2.87, "nearest_neighbours": [{"element": "O", "count": 6, "mean_charge": -1.17, "in_the_perfect_crystal": -1.26}]}, "−2": {"guest": 2.02, "atom_that_it_replaces": 2.87, "nearest_neighbours": [{"element": "O", "count": 6, "mean_charge": -1.28, "in_the_perfect_crystal": -1.26}]}}}, "second_code": {"method": "Our DFT code repeated the stable states in r²SCAN as single points on VASP's structures and spins, with its own PAW files and its own energies of the elements. It then searched each for a lower electronic state, with the spin free and the atoms held. The structures, the band edges, any change in a larger supercell and any hydrogen-like estimate are taken from the first calculation, so those aren't checked.", "levels_above_valence_band": {"(0/−2)": {"VASP_eV": 1.39, "dft_eV": 1.4, "difference_as_percent_of_the_gap": 0.1}}, "formation_energy_from_the_elements_in_mid_gap": {"dft_eV": 6.14, "difference_as_percent": 9.4}, "search_by_charge": {"+4": "It found no state more than 0.05 eV lower.", "+3": "It found no state more than 0.05 eV lower.", "+1": "It found no state more than 0.05 eV lower.", "0": "It found no state more than 0.05 eV lower.", "−2": "It found no state more than 0.05 eV lower."}}}, "HSE06": {"method": {"name": "HSE06 supercell at one k-point, with the atoms relaxed from where r²SCAN left them after a search in PBEsol, and corrected for its size, with r²SCAN's changes of energy in a larger supercell of 190 atoms", "program": "Our DFT code, after the semilocal runs in VASP 6.6.1, with our own scripts for the search, the relaxations and the size correction", "known_error": "As it's run here, against 18 measured levels of s and p elements on a site (13 in Si or Ge), this method was 0.08 eV off on average, or 9% of the gap (36% at worst), and mostly too high, where guessing mid-gap is 32% off. That passed our mark. The tests of the method as it's run here weren't blind: the calculation, and our rules for which values count, were refined after results on those cases had been seen, though nothing was fitted to them."}, "values": {"host_band_gap_eV": 5.13, "stable_charges": null, "transition_levels": [{"charges": "+1/0", "above_valence_band_eV": null, "below_conduction_band_eV": null}, {"charges": "0/-2", "above_valence_band_eV": 1.5, "below_conduction_band_eV": 3.63}]}}, "DD-RSH-CAM": {"method": {"name": "DD-RSH-CAM supercell at one k-point, with the atoms relaxed from where r²SCAN left them after a search in PBEsol, and corrected for its size, with r²SCAN's changes of energy in a larger supercell of 190 atoms", "program": "Our DFT code, after the semilocal runs in VASP 6.6.1, with our own scripts for the search, the relaxations and the size correction", "known_error": "As it's run here, against 16 measured levels of s and p elements on a site (13 in Si or Ge), this method was 0.10 eV off on average, or 10% of the gap (42% at worst), and mostly too high, where guessing mid-gap is 31% off. That passed our mark. It gave no value for 2 more. The tests of the method as it's run here weren't blind: the calculation, and our rules for which values count, were refined after results on those cases had been seen, though nothing was fitted to them."}, "values": {"host_band_gap_eV": 6.19, "stable_charges": null, "transition_levels": [{"charges": "+4/+1", "above_valence_band_eV": null, "below_conduction_band_eV": null}, {"charges": "+1/-1", "above_valence_band_eV": null, "below_conduction_band_eV": null}, {"charges": "-1/-2", "above_valence_band_eV": 2.26, "below_conduction_band_eV": 3.93}, {"charges": "-2/-3", "above_valence_band_eV": 5.75, "below_conduction_band_eV": 0.44}]}}}, "formation_energy_from_the_elements_in_mid_gap": {"about": "The guest comes from its element at 0 K, and any atom that it replaces returns to its own, so no compound limits their chemical potentials. The Fermi level is in the middle of HSE06's gap, and each method has its own lowest charge there. The elements have r²SCAN's structures and magnetic orders in each method, but for weak moments and moves worth under 0.05 eV, and any change that r²SCAN found in a larger supercell is added in each. Unless it's noted otherwise, the r²SCAN and rev-vdW-DF2 values are VASP's, shifted by our DFT code's difference from it on single points in r²SCAN. The HSE06 value comes from the same code and supercells as its levels, with no dispersion forces. The rev-vdW-DF2 value comes from single points in VASP on r²SCAN's structures and spins, at each charge within 0.5 eV of the lowest in r²SCAN. HSE06's and rev-vdW-DF2's formation energies haven't been checked against measurements. HSE06's value rests on elemental Nb, and a hybrid is poorly suited to a metal with partly filled d bands. The shift of VASP's values is 0.53 eV upwards.", "r²SCAN": {"program": "VASP, shifted towards our DFT code", "charge": -2, "energy_eV": 6.14}, "HSE06": {"program": "our DFT code", "charge": -2, "energy_eV": 6.29, "by_charge_with_fermi_level_at_valence_band_top_eV": {"0": 8.43, "−2": 11.42}}, "rev-vdW-DF2": {"program": "VASP, shifted towards our DFT code", "charge": -2, "energy_eV": 6.13}, "agreement": {"on_the_sign": "they agree", "spread_eV": 0.16, "spread_as_percent_of_the_mean_size": 3}}, "explaining_quantities": {"about": "These are for the first supercell, and the charges that came out stable, except those whose energy is only an estimate. Each functional relaxes from the last one's structure, and stops once it's predicted to gain under 8 meV more (16 in r²SCAN, after its first step), so distances may be a few hundredths of an Å off its own minimum, or still the last one's. One k-point can split bonds that should be equal, by as much as 6% for a soft centre in a narrow gap, and so a splitting of that size doesn't show a real distortion. A guest's move off its site may be false too. Orbitals are Kohn–Sham ones at the supercell's one k-point, which misses the band edges, and count from that functional's own valence-band top with no correction for the cell's charge, so they aren't transition levels. The nearest atoms needn't all be bonded.", "host_band_edges_on_r²SCAN's_structure_with_the_mean_potentials_aligned": {"r²SCAN": {"valence_band_top_eV": 0.0, "conduction_band_bottom_eV": 3.94}, "HSE06": {"valence_band_top_eV": -0.71, "conduction_band_bottom_eV": 4.32}}, "host_static_permittivity_in_r²SCAN_principal_values": [24.3, 39.6, 39.6], "r²SCAN": {"moments_and_shares": "within VASP's atomic spheres", "nearest_atoms_of_the_replaced_atom_Å": {"O": [1.9, 1.9, 1.9, 2.13, 2.13, 2.14]}, "by_charge": {"+4": {"is_settled": false, "nearest_atoms_Å": {"O": [2.02, 2.04, 2.06, 2.1, 2.22, 2.77]}, "guest_off_its_site_Å": 0.47, "largest_move_of_a_host_atom_Å": 1.84, "the_cell's_moment_μB": 2, "moment_on_the_guest_μB": -0.01, "highest_filled_orbital": {"eV": -0.05, "percent_on_the_guest": 0}, "lowest_empty_orbital": {"eV": 0.41, "percent_on_the_guest": 0}}, "+3": {"is_settled": false, "nearest_atoms_Å": {"O": [2.03, 2.05, 2.06, 2.08, 2.25, 2.74]}, "guest_off_its_site_Å": 0.43, "largest_move_of_a_host_atom_Å": 1.97, "the_cell's_moment_μB": 1, "moment_on_the_guest_μB": 0.0, "highest_filled_orbital": {"eV": 0.04, "percent_on_the_guest": 1}, "lowest_empty_orbital": {"eV": 0.5, "percent_on_the_guest": 0}}, "+1": {"is_settled": false, "nearest_atoms_Å": {"O": [2.05, 2.08, 2.12, 2.13, 2.19, 2.37]}, "guest_off_its_site_Å": 0.19, "largest_move_of_a_host_atom_Å": 1.06, "the_cell's_moment_μB": 1, "moment_on_the_guest_μB": 0.0, "highest_filled_orbital": {"eV": 0.11, "percent_on_the_guest": 2}, "lowest_empty_orbital": {"eV": 0.63, "percent_on_the_guest": 1}}, "0": {"nearest_atoms_Å": {"O": [2.06, 2.06, 2.16, 2.17, 2.19, 2.26]}, "guest_off_its_site_Å": 0.09, "largest_move_of_a_host_atom_Å": 0.95, "the_cell's_moment_μB": 0, "highest_filled_orbital": {"eV": 0.28, "percent_on_the_guest": 1}, "lowest_empty_orbital": {"eV": 3.65, "percent_on_the_guest": 1}}, "-2": {"nearest_atoms_Å": {"O": [2.07, 2.08, 2.08, 2.19, 2.19, 2.19]}, "guest_off_its_site_Å": 0.05, "largest_move_of_a_host_atom_Å": 0.17, "the_cell's_moment_μB": 0, "highest_filled_orbital": {"eV": 0.17, "percent_on_the_guest": 3}, "lowest_empty_orbital": {"eV": 3.84, "percent_on_the_guest": 0}}}}, "HSE06": {"moments_and_shares": "Hirshfeld's and Voronoi's, in our DFT code", "nearest_atoms_of_the_replaced_atom_Å": {"O": [1.86, 1.87, 1.87, 2.13, 2.13, 2.14]}, "by_charge": {"+4": {"is_settled": false, "nearest_atoms_Å": {"O": [2.01, 2.03, 2.05, 2.11, 2.26, 2.84]}, "guest_off_its_site_Å": 0.55, "largest_move_of_a_host_atom_Å": 1.84, "the_cell's_moment_μB": 2, "moment_on_the_guest_μB": 0.02, "highest_filled_orbital": {"eV": -0.03, "percent_on_the_guest": 0}, "lowest_empty_orbital": {"eV": 2.12, "percent_on_the_guest": 0}}, "+3": {"is_settled": false, "nearest_atoms_Å": {"O": [2.03, 2.03, 2.04, 2.09, 2.29, 2.82]}, "guest_off_its_site_Å": 0.49, "largest_move_of_a_host_atom_Å": 1.96, "the_cell's_moment_μB": 1, "moment_on_the_guest_μB": 0.0, "highest_filled_orbital": {"eV": 0.01, "percent_on_the_guest": 1}, "lowest_empty_orbital": {"eV": 2.14, "percent_on_the_guest": 0}}, "+1": {"is_settled": false, "nearest_atoms_Å": {"O": [2.05, 2.07, 2.1, 2.13, 2.19, 2.44]}, "guest_off_its_site_Å": 0.23, "largest_move_of_a_host_atom_Å": 1.13, "the_cell's_moment_μB": 1, "moment_on_the_guest_μB": 0.01, "highest_filled_orbital": {"eV": 0.1, "percent_on_the_guest": 1}, "lowest_empty_orbital": {"eV": 2.59, "percent_on_the_guest": 1}}, "0": {"is_settled": false, "nearest_atoms_Å": {"O": [2.06, 2.06, 2.15, 2.17, 2.2, 2.27]}, "guest_off_its_site_Å": 0.1, "largest_move_of_a_host_atom_Å": 0.98, "the_cell's_moment_μB": 0, "highest_filled_orbital": {"eV": 0.3, "percent_on_the_guest": 1}, "lowest_empty_orbital": {"eV": 5.01, "percent_on_the_guest": 1}}, "-2": {"is_settled": false, "nearest_atoms_Å": {"O": [2.08, 2.08, 2.08, 2.2, 2.2, 2.2]}, "guest_off_its_site_Å": 0.06, "largest_move_of_a_host_atom_Å": 0.2, "the_cell's_moment_μB": 0, "highest_filled_orbital": {"eV": 0.14, "percent_on_the_guest": 2}, "lowest_empty_orbital": {"eV": 5.16, "percent_on_the_guest": 0}}}}, "DD-RSH-CAM": {"moments_and_shares": "Hirshfeld's and Voronoi's, in our DFT code", "nearest_atoms_of_the_replaced_atom_Å": {"O": [1.85, 1.86, 1.86, 2.13, 2.13, 2.13]}, "by_charge": {"+4": {"is_settled": false, "nearest_atoms_Å": {"O": [1.99, 2.02, 2.04, 2.13, 2.25, 2.87]}, "guest_off_its_site_Å": 0.6, "largest_move_of_a_host_atom_Å": 1.8, "the_cell's_moment_μB": 2, "moment_on_the_guest_μB": 0.01, "highest_filled_orbital": {"eV": -0.02, "percent_on_the_guest": 0}, "lowest_empty_orbital": {"eV": 3.61, "percent_on_the_guest": 0}}, "+1": {"is_settled": false, "nearest_atoms_Å": {"O": [2.04, 2.06, 2.09, 2.13, 2.19, 2.46]}, "guest_off_its_site_Å": 0.24, "largest_move_of_a_host_atom_Å": 1.15, "the_cell's_moment_μB": 1, "moment_on_the_guest_μB": 0.0, "highest_filled_orbital": {"eV": 0.1, "percent_on_the_guest": 1}, "lowest_empty_orbital": {"eV": 4.23, "percent_on_the_guest": 1}}, "-1": {"is_settled": false, "nearest_atoms_Å": {"O": [2.07, 2.09, 2.12, 2.16, 2.17, 2.17]}, "guest_off_its_site_Å": 0.17, "largest_move_of_a_host_atom_Å": 0.27, "the_cell's_moment_μB": 1, "moment_on_the_guest_μB": 0.01, "highest_filled_orbital": {"eV": 0.07, "percent_on_the_guest": 2}, "lowest_empty_orbital": {"eV": 4.4, "percent_on_the_guest": 1}}, "-2": {"is_settled": false, "nearest_atoms_Å": {"O": [2.08, 2.08, 2.08, 2.19, 2.19, 2.19]}, "guest_off_its_site_Å": 0.07, "largest_move_of_a_host_atom_Å": 0.2, "the_cell's_moment_μB": 0, "highest_filled_orbital": {"eV": 0.13, "percent_on_the_guest": 2}, "lowest_empty_orbital": {"eV": 6.22, "percent_on_the_guest": 0}}, "-3": {"is_settled": false, "nearest_atoms_Å": {"O": [2.07, 2.08, 2.08, 2.18, 2.19, 2.2]}, "guest_off_its_site_Å": 0.06, "largest_move_of_a_host_atom_Å": 0.21, "the_cell's_moment_μB": 1, "moment_on_the_guest_μB": 0.0, "highest_filled_orbital": {"eV": 4.7, "percent_on_the_guest": 0}, "lowest_empty_orbital": {"eV": 6.03, "percent_on_the_guest": 0}}}}}, "structure": {"host": {"relaxed_in": "r²SCAN", "relaxed_by": "our DFT code", "cell": {"a": 5.138, "c": 13.884}, "sites": [["Li", "6a", 0, 0, 0], ["Nb", "6a", 0, 0, 0.2181], ["O", "18b", 0.0448, 0.3435, 0.2812]], "starting_structure": "a measured one from the Crystallography Open Database"}, "defect_in_r²SCAN": {"supercell_vectors_Å": [[-5.138, -8.899, 0.0], [-10.275, 0.0, 0.0], [-5.138, -2.966, -9.256]], "the_16_nearest_atoms_from_the_guest_by_charge_Å": {"+4, not settled": [["O", -1.69, 0.1, -1.11], ["O", 1.04, -1.4, -1.05], ["O", 1.02, 1.5, -0.96], ["O", -0.75, -1.32, 1.45], ["O", -0.2, 1.46, 1.67], ["O", 0.76, 0.89, 2.51], ["Li", 0.18, 0.19, -2.88], ["Li", -2.64, -1.4, -0.31], ["Li", 0.2, 3.19, -0.53], ["Li", 2.88, -1.42, -0.45], ["O", -1.47, -2.92, -0.92], ["Nb", 0.14, -2.83, -1.9], ["Nb", -2.47, 1.64, -1.87], ["O", -1.71, 3.01, -0.81], ["Li", 0.16, -2.89, 2.1], ["O", 2.01, -2.71, 1.28]], "+3, not settled": [["O", -0.9, -1.23, 1.34], ["O", -1.66, 0.16, -1.18], ["O", 1.03, -1.38, -1.12], ["O", 1.07, 1.47, -1.01], ["O", -0.25, 1.54, 1.62], ["O", 0.6, 0.91, 2.52], ["Li", 0.21, 0.24, -2.87], ["Li", -2.55, -1.35, -0.29], ["Li", 2.88, -1.37, -0.52], ["Li", 0.25, 3.18, -0.6], ["Li", 0.12, -2.74, 2.01], ["Nb", 0.13, -2.8, -1.98], ["O", -1.49, -2.93, -1.03], ["O", 1.99, -2.64, 1.22], ["Nb", -2.45, 1.69, -1.92], ["O", -1.69, 3.08, -0.86]], "+1, not settled": [["O", 1.75, -0.04, 1.06], ["O", -1.15, -1.46, 0.94], ["O", 0.78, -1.35, -1.43], ["O", -1.64, 0.3, -1.33], ["O", 0.88, 1.54, -1.29], ["O", -1.05, 1.11, 1.8], ["Li", -0.1, 0.17, -2.85], ["Li", 2.57, -1.34, -0.57], ["Li", -2.58, -1.32, -0.75], ["O", -1.57, 0.38, 2.83], ["Li", -0.04, 3.2, -0.74], ["Li", 0.0, -2.83, 1.72], ["Li", 2.52, 1.62, 1.74], ["O", 1.88, -2.81, 1.0], ["Nb", -0.04, -2.84, -2.22], ["O", 1.47, 3.16, 0.95]], "0": [["O", 1.82, -0.11, 0.94], ["O", -1.08, -1.54, 0.85], ["O", -1.61, 0.21, -1.42], ["O", 0.77, -1.39, -1.48], ["O", 0.88, 1.47, -1.37], ["O", -1.06, 1.16, 1.62], ["Li", -0.06, 0.09, -2.91], ["Li", 2.57, -1.39, -0.64], ["Li", -2.54, -1.39, -0.79], ["O", -1.57, 0.34, 2.76], ["Li", -0.01, 3.15, -0.85], ["Li", 0.04, -2.9, 1.63], ["Li", 2.55, 1.54, 1.64], ["O", 1.49, 3.1, 0.86], ["O", 1.92, -2.88, 0.92], ["O", -3.49, -0.14, 0.85]], "-2": [["O", -1.08, -1.49, 0.94], ["O", -0.75, 1.69, 0.95], ["O", 1.84, -0.18, 0.95], ["O", 0.74, -1.46, -1.45], ["O", -1.64, 0.1, -1.45], ["O", 0.9, 1.38, -1.44], ["Li", 0.0, 0.0, -2.91], ["Li", -2.52, -1.49, -0.63], ["Li", -0.03, 2.93, -0.62], ["Li", 2.55, -1.45, -0.62], ["Li", -0.02, -2.95, 1.65], ["Li", 2.57, 1.47, 1.65], ["Li", -2.55, 1.5, 1.65], ["O", 1.86, -2.92, 0.93], ["O", 1.6, 3.07, 0.93], ["O", -3.46, -0.14, 0.94]]}}}, "notes": {"on all the methods": ["Charges from +4 to −4 were calculated, in a supercell of 80 atoms whose images lie 10.3 Å apart. There, at one mean-value k-point, away from Γ, VASP relaxed 167 defect structures with PBEsol, and then, with r²SCAN, the best at each charge that the defect held. A relaxation stops, often at its first step in the second functional, once it is predicted to gain under 4 meV more in the first or 8 meV in the second (16 after its first step), and that gain is counted. One that runs out of steps may have up to 50 meV left. The size correction (after Kumagai and Oba) uses a static permittivity of 24 to 40 by axis. Of the structures in PBEsol, 72 began from random distortions, at charges of +4, +3, +2, +1, 0, −1, −2 and −3, and 23 of these came to no usable end. Where PBEsol left other forms near the best there, the lowest few were relaxed in r²SCAN too. Next, six in PBEsol began from the best structure of a nearby charge. Last, at 0, 16 in PBEsol began with two of the host's O atoms joined, which led to a lower state at a charge of +1 and 0. That stage, with its finds carried to nearby charges, lowered the first supercell's own state by 0.32 eV at +1 and 0.44 eV at 0. Since the first supercell's size can decide between close structures, two more of them, at charges of +3 and +2, were relaxed in r²SCAN in a larger one too. So were two that came of relaxing a winner's structure at a nearby charge in the first supercell, at charges of +4 and +3. For the charge +2 such a structure lies 0.13 eV (3% of HSE06's gap) below the earlier choice there, and 0.05 eV below it in the first supercell. It takes that one's place in both cells. A structure that was replaced didn't go on to the hybrids, in which it could be the lower.", "Only the nearest neighbours are listed, so longer bonds may be left out.", "Every value leaves out spin–orbit coupling, which in r²SCAN narrows the host's gap by 0.04 eV (1%).", "The host was relaxed with its symmetry kept. On a coarser k-mesh that both codes took, VASP's gap with the supercell's PAW files differs from our DFT code's in HSE06 by −0.108 eV (−2.2%), and in DD-RSH-CAM by −0.125 eV (−2.1%). The conduction-band bottom is set by our DFT code's gap, so depths below it from VASP's cells would change by as much against VASP's own.", "DD-RSH-CAM's share of exact exchange comes from the electronic permittivity in r²SCAN, and wasn't made self-consistent. Fitted to the screening in the random-phase approximation on r²SCAN's bands, its inverse range is 1.40 Å⁻¹.", "The search can still miss a lower structure. In 91 settled defects of a random sample, twelve further random starting structures at each charge that they held lowered the least energy at some Fermi level by over 0.1 eV in 11, in r²SCAN's first supercell. The median of those falls was 0.4 eV (17% of the gap), and the largest 1.9 eV. Counting unstable charges too, 27 of 424 states fell by over 0.1 eV. This record's values include no such further random structures.", "At a charge of +1 and 0, the search's last stage replaced its earlier state, for a gain of under 0.5 eV. That earlier state could still be the lower in a larger supercell or a hybrid.", "To scale any error here, 0.1 eV is 2% of this crystal's gap in HSE06. The tests and other runs of ours that the methods' notes cite mostly used earlier builds of the programs."], "on r²SCAN": ["Aligned by the mean electrostatic potential, HSE06's valence-band top lies 0.71 eV below r²SCAN's, and its conduction-band bottom 0.38 eV above r²SCAN's, whose gap is 3.94 eV with the supercell's settings. Unless it is said below, a deep level stays put while those edges move, so its depth changes by that edge's shift.", "With r²SCAN, VASP also relaxed the states that are stable or nearly so in a larger supercell, of 190 atoms whose images lie 13.7 Å apart, and corrected them likewise. That changed their energies by +0.18 eV at +4, +0.02 eV at +3, +0.13 eV at +2, −0.11 eV at +1, −0.05 eV at 0, −0.04 eV at −1, −0.02 eV at −1 with the hole trapped, +0.03 eV at −2 and +0.21 eV at −3. The results include those changes, while the structures and the relaxation that follows a capture are the first cell's. Any other charge takes the change of the nearest one that was repeated without a trapped carrier, or of that one's earlier structure where the larger cell chose another. Counting from the valence-band top, and with the structures that the larger cell chose, the first cell alone gave (+4/+2) unsettled at 0.95 eV; (+2/0) at 1.14 eV; (0/−2) at 1.35 eV; (−2/−3) at 4.84 eV. Not all of that is settled. A still larger cell might move (+4/+3) and (+3/+1) by up to as much again, either way.", "The level (0/−2) takes more than one electron at once, but there the charge −1 lies 0.01 eV higher with its hole self-trapped (and its self-interaction taken out), so near that a negative U isn't shown.", "At a charge of −2, it has 6 O at 2.07 to 2.19 Å, where Nb had 6 O at 1.88 to 2.14 Å. At a charge of 0, it has 6 O at 2.06 to 2.26 Å, where Nb had 6 O at 1.88 to 2.14 Å, and one O atom has moved 0.9 Å off its site, and two O have formed a bond of 1.49 Å. At a charge of +1, with one unpaired electron and 76% of the atoms' spin on two O, it has 6 O at 2.05 to 2.37 Å, where Nb had 6 O at 1.88 to 2.14 Å, and one O atom has moved 1.1 Å off its site, and two O have formed a bond of 1.36 Å. At a charge of +3, with one unpaired electron and 78% of the atoms' spin on three O, it has 5 O at 2.03 to 2.25 Å, where Nb had 6 O at 1.88 to 2.14 Å (of which 1 O is now 2.74 Å away), and lies 0.4 Å off the site, and one O atom has moved 2.0 Å off its site, and two O have formed a bond of 1.37 Å. At a charge of +4, with two unpaired electrons and 52% of the atoms' spin on two O, it has 5 O at 2.02 to 2.22 Å, where Nb had 6 O at 1.88 to 2.14 Å (of which 1 O is now 2.77 Å away), and lies 0.5 Å off the site, and one O atom has moved 1.8 Å off its site, and two O have formed a bond of 1.39 Å.", "At a charge of +2 it or the atoms near it can rearrange, but the best such structure that was found misses being stable by 0.05 eV where it comes nearest: it has 5 O at 2.02 to 2.23 Å, where Nb had 6 O at 1.88 to 2.14 Å (of which 1 O is now 2.56 Å away), and lies 0.3 Å off the site, and one O atom has moved 1.7 Å off its site, and two O have formed a bond of 1.46 Å.", "The following capture's numbers are only for information, and aren't settled, since one of its two states is never stable. At a charge of −1 the defect can capture an electron from the conduction-band bottom, which frees 3.65 eV. The atoms then move, by 2.6 amu^½ Å in mass-weighted distance, and give 1.38 eV to phonons, so the emission peaks at 2.27 eV. Of that relaxation, 0.42 eV is the correction for the cell's size, mostly for the ions' polarisation beyond it. The motion and its forces are only those within the cell. By the forces that set off that motion, the phonons' mean energy is 54 meV, and so the Huang–Rhys factor is 26. That makes the band 0.64 eV wide at half its height in the cold, and 0.73 eV at 300 K. The two states' parabolas cross 0.93 eV up, which is the classical barrier to capture without light. Any error in HSE06's gap passes into these energies. This capture is at the level (−1/−2), 1.38 eV above the valence-band top and 3.65 eV below the conduction-band bottom. That isn't among the levels above, since the state at a charge of −1 misses being stable by 0.01 eV where it comes nearest. In that state the hole traps itself. 78% of its orbital is on one O. The O's 2 bonds to Li, of 1.94 to 2.13 Å, change by between −0.01 and +0.37 Å, its bond to Nb, of 1.95 Å, lengthens by 0.26 Å, and its bond to In, of 2.08 Å, lengthens by 0.05 Å. The O moves 0.23 Å relative to those neighbours.", "These further numbers aren't settled. A state at a charge of −3 isn't counted, since a carrier is too loosely held for this method to be trusted on its energy. If it is counted, then by r²SCAN's own states, at +4, +3, +2, +1, 0, −1, −2 and −3, without the trapped one, (−2/−3) lies 0.01 eV below the conduction-band bottom. A carrier in a wide orbital is counted from its band edge there, and moves with it from r²SCAN to HSE06. The energy of so spread an electron depends on the cell. At its one k-point, the perfect crystal's lowest empty level lies 0.00 eV above the conduction-band bottom.", "At a charge of +1, but for the move of the valence-band top to HSE06's, holes are bound hardly more deeply than in the perfect crystal, if at all, and may lie on the host. So that charge isn't counted. At a charge of +3, some of the holes are in a bond between the host's own O atoms. In r²SCAN the lowest such bond that we found in the perfect crystal, calculated likewise, has its own level (+2/0) 0.97 eV above the valence-band top. The defect's state in r²SCAN lies about as low as it would with such holes in such bonds far away, so they are taken as the host's, and that method counts no charge from +3 up. Whether a charge more positive than 0 is stable isn't known, since that turns on an energy that this method can't give.", "These numbers aren't settled, and are only for information. With the Fermi level at the valence-band top, the formation energy came out at −0.30 eV at a charge of +4, 0.51 eV at +3, 1.55 eV at +2 and 2.49 eV at +1. Counted from the valence-band top, the runs put the level (+4/+3) at 0.82 eV, the level (+3/+1) at 0.99 eV and the level (+1/0) at 1.18 eV.", "With the Fermi level at the valence-band top, the formation energy is 5.06 eV at a charge of −1. By these runs that charge is never stable.", "O₂ is taken as no richer than at 1000 K and 1 bar, and all else is at 0 K. With the Fermi level less than 1.81 eV below the conduction-band bottom its energy is below zero, so it would form until it had pushed the Fermi level back.", "In such a compound of Nb, HSE06's gap may be too wide as well as too narrow, and the levels' depths err with it. The edges' error also passes into the formation energies of charged states, and of those with a shallow or localised carrier.", "The chemical potentials rest on energies at 0 K in r²SCAN, by our DFT code, of the elements, the host and any competing phases, each relaxed within its symmetry and searched for lower magnetic states in small cells. Those phases were picked from lists of known and predicted crystals by earlier calculations and learned potentials' estimates, so one may have been missed. Unmeasured cells that seem to be only the host with a little of the guest weren't counted.", "Between the charges +4 and +3 this In's Bader charge changes by only 0.02 e, so the carriers that make that difference probably lie mostly on the host's atoms.", "Between the charges +3 and +1 this In's Bader charge changes by only 0.04 e, so the carriers that make that difference probably lie mostly on the host's atoms.", "Between the charges +1 and 0 this In's Bader charge changes by only 0.01 e, so the carriers that make that difference probably lie mostly on the host's atoms.", "Between the charges 0 and −2 this In's Bader charge changes by only 0.01 e, so the carriers that make that difference probably lie mostly on the host's atoms.", "This In has no valence electron left to give once the defect's charge is −2, so at 0 the further holes are on the host's atoms."], "on HSE06": ["Our DFT code then relaxed the perfect cell and ten of the defect's structures in HSE06, on the same lattice. The perfect cell's atoms moved by up to 0.06 Å, which gained 0.96 eV, and the defect's structures were given the same moves beforehand. The valence-band top and the gap of 5.13 eV are HSE06's by our DFT code for the crystal's own cell, whose atoms were relaxed likewise, but on a k-mesh and with its symmetry kept. That widened the gap by 0.10 eV.", "The study in r²SCAN has these doubts. At a charge of +1, but for the move of the valence-band top to HSE06's, holes are bound hardly more deeply than in the perfect crystal, if at all, and may lie on the host. So that charge isn't counted. At a charge of +3, some of the holes are in a bond between the host's own O atoms. In r²SCAN the lowest such bond that we found in the perfect crystal, calculated likewise, has its own level (+2/0) 0.97 eV above the valence-band top. The defect's state in r²SCAN lies about as low as it would with such holes in such bonds far away, so they are taken as the host's, and that method counts no charge from +3 up. Whether a charge more positive than 0 is stable isn't known, since that turns on an energy that this method can't give. The hybrid started only from its structures, so a level beside a charge of +1 isn't settled here either.", "At a charge of +3, some of the holes are in a bond between the host's own O atoms. In HSE06 the lowest such bond that we found in the perfect crystal, calculated likewise, has its own level (+2/0) 1.07 eV above the valence-band top. The defect's state in HSE06 lies only 0.11 eV lower than it would with such holes in such bonds far away, so they are taken as the host's, and that method counts no charge from +3 up. Whether a charge more positive than +1 is stable isn't known.", "At each structure's end our DFT code searched for a lower electronic state, with the net spin free. The atoms were held in that search, so it can miss a state that is lower only once they have moved. For the states that count it found none more than 0.03 eV lower.", "With r²SCAN, VASP also relaxed the states that are stable or nearly so in a larger supercell, of 190 atoms whose images lie 13.7 Å apart, and corrected them likewise. That changed their energies by +0.18 eV at +4, +0.02 eV at +3, +0.13 eV at +2, −0.11 eV at +1, −0.05 eV at 0, −0.02 eV at −1, +0.03 eV at −2 and +0.21 eV at −3. HSE06 wasn't run in that cell, and its energies at those charges are given the same changes. A still larger cell might move a level by up to as much again, either way. Any other charge takes the change of the nearest one that was repeated without a trapped carrier, or of that one's earlier structure where the larger cell chose another. Where its own hole is spread and not trapped, that state takes the change of the one without it.", "As the Fermi level rises through the gap, the defect's charge seems to go from +4 to +3, then +1, then 0, then −2. (+4/+3) isn't settled, and came out 0.82 eV above the valence-band top and 4.31 eV below the conduction-band bottom. (+3/+1) isn't settled, and came out 1.13 eV above the valence-band top and 4.00 eV below the conduction-band bottom. It takes more than one electron at once, but there the charge +2 lies 0.01 eV higher, so near that a negative U isn't shown. (+1/0) isn't settled, and came out 1.40 eV above the valence-band top and 3.73 eV below the conduction-band bottom. (0/−2) lies 1.50 eV above the valence-band top and 3.63 eV below the conduction-band bottom. It takes more than one electron at once (negative U), and there the charge −1 lies 0.23 eV higher.", "Counting from the valence-band top, the study from r²SCAN's energies, in HSE06's gap of 5.03 eV on r²SCAN's structure, has (+4/+3) at 0.82 eV; (+3/+1) at 0.99 eV; (+1/0) at 1.17 eV; (0/−2) at 1.39 eV. Not all of that study's levels are settled.", "At a charge of −2, it has 6 O at 2.08 to 2.20 Å, where Nb had 6 O at 1.84 to 2.14 Å. At a charge of 0, it has 6 O at 2.06 to 2.27 Å, where Nb had 6 O at 1.84 to 2.14 Å, and one O atom has moved 1.0 Å off its site, and two O have formed a bond of 1.47 Å. At a charge of +1, with one unpaired electron and 91% of the atoms' spin on two O, it has 6 O at 2.05 to 2.44 Å, where Nb had 6 O at 1.84 to 2.14 Å, and one O atom has moved 1.1 Å off its site, and two O have formed a bond of 1.30 Å. At a charge of +3, with one unpaired electron and 90% of the atoms' spin on three O, it has 5 O at 2.03 to 2.29 Å, where Nb had 6 O at 1.84 to 2.14 Å (of which 1 O is now 2.82 Å away), and lies 0.5 Å off the site, and one O atom has moved 2.0 Å off its site, and two O have formed a bond of 1.31 Å. At a charge of +4, with two unpaired electrons and 61% of the atoms' spin on two O, it has 5 O at 2.01 to 2.26 Å, where Nb had 6 O at 1.84 to 2.14 Å (of which 1 O is now 2.84 Å away), and lies 0.6 Å off the site, and one O atom has moved 1.8 Å off its site, and two O have formed a bond of 1.31 Å.", "At a charge of +2 it can rearrange, but the best such structure that was found misses being stable by 0.01 eV where it comes nearest: it has 5 O at 2.02 to 2.21 Å, where Nb had 6 O at 1.84 to 2.14 Å (of which 1 O is now 2.62 Å away), and lies 0.3 Å off the site, and one O atom has moved 1.8 Å off its site, and two O have formed a bond of 1.41 Å.", "The defect's own relaxation in HSE06 gained 0.39 eV at +4, 0.36 eV at +3, 0.21 eV at +2, 0.35 eV at +1, 0.15 eV at 0, 0.08 eV at −1 and 0.08 eV at −2.", "The following capture's numbers are only for information, and aren't settled, since one of its two states isn't counted as stable. At a charge of 0 the defect can capture an electron from the conduction-band bottom, which frees 3.40 eV. Its luminescence isn't settled, since with the atoms held the charge of −1 didn't stay on the defect, so these numbers are only for information. The atoms then move, by 5.7 amu^½ Å in mass-weighted distance, and give 3.45 eV to phonons, which is more than that, so it gives off no light. Of that relaxation, 0.22 eV is the correction for the cell's size, mostly for the ions' polarisation beyond it. The motion and its forces are only those within the cell. By the forces that set off that motion, the phonons' mean energy is 16 meV, and so the Huang–Rhys factor is 222. The two states' parabolas cross 0.00 eV up, which is the classical barrier to capture without light. Any error in HSE06's gap passes into these energies. This capture is at the level (0/−1), 1.73 eV above the valence-band top and 3.40 eV below the conduction-band bottom. That isn't among the levels above, since the state at a charge of −1 misses being stable by 0.23 eV where it comes nearest. In that state, with one unpaired electron and 82% of the atoms' spin on one O, it has 6 O at 2.07 to 2.18 Å, where Nb had 6 O at 1.84 to 2.14 Å.", "These further numbers aren't settled. A state at a charge of −3 isn't counted, since a carrier is held only weakly or loosely, and a distortion that wasn't calculated might trap it. If it is counted, then by HSE06's own states, at +4, +3, +2, +1, 0, −1, −2 and −3, (−2/−3) lies 0.15 eV below the conduction-band bottom.", "In such a compound of Nb, HSE06's gap may be too wide as well as too narrow, and the levels' depths err with it.", "The search can miss holes that are trapped on separate anions, and the hybrid was given a further start for them only where its notes say so, on one choice of atoms. So a state with several holes may lie lower than any here, by some tenths of an eV or more, which would move or add levels on the valence band's side.", "This In has no valence electron left to give once the defect's charge is −2, so at 0 the further holes are on the host's atoms."], "on DD-RSH-CAM": ["Our DFT code then relaxed the perfect cell and ten of the defect's structures in DD-RSH-CAM, on the same lattice. The perfect cell's atoms moved by up to 0.08 Å, which gained 1.75 eV, and the defect's structures were given the same moves beforehand. The valence-band top and the gap of 6.19 eV are DD-RSH-CAM's by our DFT code for the crystal's own cell, whose atoms were relaxed likewise, but on a k-mesh and with its symmetry kept. That widened the gap by 0.16 eV. DD-RSH-CAM's share of exact exchange falls from 100% at short range to 20% at long range, which is the inverse of the crystal's electronic permittivity, and is half way between at 0.3 Å. Where a band edge is made of d levels whose shell isn't full, DD-RSH-CAM's gap can be far too wide: by 1 to 3 eV in the monoxides from MnO to NiO (Liu et al., 2020, J. Phys.: Condens. Matter 32, 015502). In our tests it is 0.7 eV too wide in TiO₂, whose shell is empty, and in LiCoO₂, whose cobalt has no moment, it is 6.5 eV where HSE06 gives 4.2.", "The study in r²SCAN has these doubts. At a charge of +1, but for the move of the valence-band top to HSE06's, holes are bound hardly more deeply than in the perfect crystal, if at all, and may lie on the host. So that charge isn't counted. At a charge of +3, some of the holes are in a bond between the host's own O atoms. In r²SCAN the lowest such bond that we found in the perfect crystal, calculated likewise, has its own level (+2/0) 0.97 eV above the valence-band top. The defect's state in r²SCAN lies about as low as it would with such holes in such bonds far away, so they are taken as the host's, and that method counts no charge from +3 up. Whether a charge more positive than 0 is stable isn't known, since that turns on an energy that this method can't give. The hybrid started only from its structures, so a level beside a charge of +1 isn't settled here either.", "At each structure's end our DFT code searched for a lower electronic state, with the net spin free. The atoms were held in that search, so it can miss a state that is lower only once they have moved. For the states that count it found none more than 0.03 eV lower.", "With r²SCAN, VASP also relaxed the states that are stable or nearly so in a larger supercell, of 190 atoms whose images lie 13.7 Å apart, and corrected them likewise. That changed their energies by +0.18 eV at +4, +0.02 eV at +3, +0.13 eV at +2, −0.11 eV at +1, −0.05 eV at 0, −0.02 eV at −1, +0.03 eV at −2 and +0.21 eV at −3. DD-RSH-CAM wasn't run in that cell, and its energies at those charges are given the same changes. A still larger cell might move a level by up to as much again, either way. Any other charge takes the change of the nearest one that was repeated without a trapped carrier, or of that one's earlier structure where the larger cell chose another. Where its own hole is spread and not trapped, that state takes the change of the one without it.", "As the Fermi level rises through the gap, the defect's charge seems to go from +4 to +1, then −1, then −2, then −3. (+4/+1) isn't settled, and came out 1.85 eV above the valence-band top and 4.34 eV below the conduction-band bottom. It takes more than one electron at once, but there the charge +3 lies 0.01 eV higher and +2 lies 0.05 eV higher, so near that a negative U isn't shown. (+1/−1) isn't settled, and came out 2.22 eV above the valence-band top and 3.97 eV below the conduction-band bottom. It takes more than one electron at once, but there the charge 0 lies 0.05 eV higher, so near that a negative U isn't shown. (−1/−2) lies 2.26 eV above the valence-band top and 3.93 eV below the conduction-band bottom. (−2/−3) lies 5.75 eV above the valence-band top and 0.44 eV below the conduction-band bottom.", "Counting from the valence-band top, the study from r²SCAN's energies, in HSE06's gap of 5.0 eV, has (+4/+3) at 0.82 eV; (+3/+1) at 0.99 eV; (+1/0) at 1.17 eV; (0/−2) at 1.39 eV. That puts (+4/+3) 4.21 eV, (+3/+1) 4.04 eV, (+1/0) 3.86 eV and (0/−2) 3.64 eV below HSE06's conduction-band bottom. Not all of that study's levels are settled.", "At a charge of −2, it has 6 O at 2.08 to 2.19 Å, where Nb had 6 O at 1.83 to 2.13 Å. At a charge of −1, with one unpaired electron and 87% of the atoms' spin on one O, it has 6 O at 2.07 to 2.17 Å, where Nb had 6 O at 1.83 to 2.13 Å. At a charge of −3, with one unpaired electron and 91% of the atoms' spin on eight Nb, it has 6 O at 2.07 to 2.20 Å, where Nb had 6 O at 1.83 to 2.13 Å. At a charge of +1, with one unpaired electron and 94% of the atoms' spin on two O, it has 6 O at 2.04 to 2.46 Å, where Nb had 6 O at 1.83 to 2.13 Å, and one O atom has moved 1.1 Å off its site, and two O have formed a bond of 1.29 Å. At a charge of +4, with two unpaired electrons and 64% of the atoms' spin on two O, it has 5 O at 1.99 to 2.25 Å, where Nb had 6 O at 1.83 to 2.13 Å (of which 1 O is now 2.87 Å away), and lies 0.6 Å off the site, and one O atom has moved 1.8 Å off its site, and two O have formed a bond of 1.29 Å.", "At a charge of +2 it can rearrange, but the best such structure that was found misses being stable by 0.05 eV where it comes nearest: it has 5 O at 2.03 to 2.20 Å, where Nb had 6 O at 1.83 to 2.13 Å (of which 1 O is now 2.65 Å away), and lies 0.3 Å off the site, and one O atom has moved 1.8 Å off its site, and two O have formed a bond of 1.39 Å.", "The defect's own relaxation in DD-RSH-CAM gained 0.75 eV at +4, 0.72 eV at +3, 0.40 eV at +2, 0.62 eV at +1, 0.27 eV at 0, 0.26 eV at −1, 0.12 eV at −2 and 0.14 eV at −3.", "The following capture's numbers are only for information, and aren't settled, since one of its two states isn't counted as stable. At a charge of +1 the defect can capture an electron from the conduction-band bottom, which frees 3.92 eV. The atoms then move, by 3.0 amu^½ Å in mass-weighted distance, and give 1.69 eV to phonons, so the emission peaks at 2.24 eV. Of that relaxation, 0.34 eV is the correction for the cell's size, mostly for the ions' polarisation beyond it. The motion and its forces are only those within the cell. By the forces that set off that motion, the phonons' mean energy is 102 meV, and so the Huang–Rhys factor is 17. That makes the band 0.98 eV wide at half its height in the cold, and 0.99 eV at 300 K. The two states' parabolas cross 0.74 eV up, which is the classical barrier to capture without light. Any error in DD-RSH-CAM's gap passes into these energies. This capture is at the level (+1/0), 2.27 eV above the valence-band top and 3.92 eV below the conduction-band bottom. That isn't among the levels above, since the state at a charge of 0 misses being stable by 0.05 eV where it comes nearest. In that state, it has 6 O at 2.06 to 2.28 Å, where Nb had 6 O at 1.83 to 2.13 Å, and one O atom has moved 1.0 Å off its site, and two O have formed a bond of 1.44 Å.", "The study in r²SCAN doesn't count a charge of −3, since a carrier is too loosely held there. By that study one electron traps itself in the perfect crystal, and gains 0.37 eV. So the last electron may belong or pass to the host, and that charge may not be stable.", "The search can miss holes that are trapped on separate anions, and the hybrid was given a further start for them only where its notes say so, on one choice of atoms. So a state with several holes may lie lower than any here, by some tenths of an eV or more, which would move or add levels on the valence band's side.", "At a charge of +4, some of the holes are in a bond between the host's own O atoms. In DD-RSH-CAM the lowest such bond that we found in the perfect crystal, calculated likewise, has its own level (+2/0) 1.80 eV above the valence-band top. The perfect crystal wasn't tried with several such bonds, which may attract each other, so a level at which a second one forms may still be the host's."]}, "run_times": ["HSE06 single point, with a search for lower states, in our DFT code, 2 runs (80 atoms): 359 to 927 s each on 8 vCPUs (AMD EPYC, Intel Xeon).", "HSE06 relaxation, with a search for lower states, in our DFT code, 11 runs (80 atoms): 281 to 2,934 s each on 8 vCPUs (AMD EPYC, Intel Xeon).", "HSE06 band edges of the host in our DFT code (10 atoms): 14 s on 16 vCPUs (AMD EPYC).", "HSE06 relaxation of the host's own cell in our DFT code (10 atoms): 31 s on 8 vCPUs (AMD EPYC).", "HSE06 band edges of the host in our DFT code (10 atoms): 104 s on 8 vCPUs (Intel Xeon).", "DD-RSH-CAM single point, with a search for lower states, in our DFT code, 2 runs (80 atoms): 287 to 384 s each on 8 vCPUs (AMD EPYC).", "DD-RSH-CAM relaxation, with a search for lower states, in our DFT code, 11 runs (80 atoms): 386 to 6,016 s each on 8 vCPUs (AMD EPYC, Intel Xeon).", "DD-RSH-CAM band edges of the host in our DFT code (10 atoms): 30 s on 16 vCPUs (AMD EPYC).", "DD-RSH-CAM relaxation of the host's own cell in our DFT code (10 atoms): 57 s on 8 vCPUs (AMD EPYC).", "DD-RSH-CAM band edges of the host in our DFT code (10 atoms): 84 s on 8 vCPUs (Intel Xeon).", "HSE06 single point of a reference in our DFT code, 2 runs (1 atoms): 20 to 26 s each on 8 vCPUs (AMD EPYC).", "r²SCAN single point, with a search for lower states, in our DFT code, 6 runs (80 atoms): 29 to 257 s each on 8 vCPUs (AMD EPYC, Intel Xeon).", "r²SCAN single point of a reference in our DFT code, 2 runs (1 atoms): 4 to 5 s each on 8 vCPUs (AMD EPYC).", "G₀W₀ of the host in our DFT code (10 atoms): 11 s on 16 vCPUs (AMD EPYC).", "G₀W₀ of a doped supercell in our DFT code, 2 runs (80 atoms): 124 to 162 s each on 16 vCPUs (Intel Xeon)."]}